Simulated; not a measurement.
{"formula": "LuNiSb", "space_group": "F-43m", "property": "infrared spectrum", "method": {"name": "r²SCAN, from the harmonic vibrations at Γ and the Born charges", "program": "dft", "known_error": "In our tests of r²SCAN on 200 measured infrared and Raman lines of 41 crystals, half of the frequencies were within 1.6% and nine in ten within 7%, soft ones worst, but no intensity was compared with a measurement."}, "notes": ["By symmetry, the optical modes are 2T2, seen in both Raman and infrared spectra.", "Only a few kinds of bond are examined in naming a mode's motion, so it may also stretch others.", "The lines are at their harmonic, transverse frequencies. Stability away from Γ wasn't calculated. Intensities are areas, averaged over directions and for a mole of the formula as it's written. A relative one has the largest as 100. Only the main shares of the kinetic energy are given.", "The values leave out spin–orbit coupling."], "caution": "The crystal's structure or ground state is in some doubt; see the notes after the results.", "values": {"infrared_active_lines": 2, "strongest_line_cm-1": 189, "its_intensity_km_per_mol": 314, "total_intensity_km_per_mol": 357, "highest_polar_longitudinal_frequency_cm-1": 203, "lines": [{"frequency_cm-1": 160, "symmetry": "T2", "relative_intensity": 14, "raman_active": true, "kinetic_energy": "Sb 55%, Lu 45%"}, {"frequency_cm-1": 189, "symmetry": "T2", "relative_intensity": 100, "raman_active": true, "kinetic_energy": "Ni 83%", "motion": "stretches Ni–Sb"}]}, "structure": {"cell": {"a": 6.225}, "sites": [["Lu", "4a", 0, 0, 0], ["Ni", "4c", 0.25, 0.25, 0.25], ["Sb", "4b", 0.5, 0.5, 0.5]], "relaxed_in": "r²SCAN", "starting_structure": "a measured one from the Crystallography Open Database"}, "ground_state": {"method": "r²SCAN", "program": "dft", "energy_above_hull_meV_per_atom": 0, "magnetic_order": "none"}, "notes_on_the_results": {"notes": ["The Born charges, as means over directions and each element's atoms, are 2.15 for Lu, −2.36 for Ni and 0.21 for Sb. A flat surface's strongest phonon polariton, at which the permittivity is −1, lies at 203 cm⁻¹.", "The remaining notes are on the crystal's structure and ground state.", "Without spin–orbit coupling, a narrow gap in r²SCAN of a compound of Sb, Te, Hg or Tl can be too wide as well as too narrow."]}, "run_times": {"this_property": ["r²SCAN DFPT Γ-point phonons, permittivity and Born charges with their ground state (3 atoms, 7×7×7 k-mesh, further k-points of its own for the field's response): 19 s on 4 vCPUs (Intel Xeon 6975P-C)."]}}